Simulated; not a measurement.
{"formula": "CrTa2O6", "space_group": "P4_2/mnm", "property": "electric field gradients and quadrupole couplings", "method": {"name": "r²SCAN+U (U = 1 eV on Cr)", "program": "dft", "known_error": "In our tests on 74 crystals, none a known magnet or with a U, 83 quadrupole couplings lay typically 10% from the measured ones, but small ones can be far off, and in four salts with nearly degenerate d orbitals Fe's Mössbauer splittings were mostly 1.6 to 3 times too large."}, "notes": ["The gradients are for atoms at rest. Vzz is the tensor's principal value of largest size. A coupling is the size of eQVzz/h, for the isotope's tabulated quadrupole moment Q (Stone, IAEA, INDC(NDS)-0833, 2021). A site's number counts its element's sites in the structure's order.", "Spin–orbit coupling is left out, which can move the gradients at and beside Ta. In our tests it moved some heavy elements' by next to nothing, and Bi's in Bi₂Se₃ by over half.", "The gradients are those of the magnetic state, whose order, uneven filling of the orbitals or slight distortion can give a site a gradient or an asymmetry that the structure's symmetry forbids. Where it makes a site's atoms differ, the largest is given. An NQR line leaves out the hyperfine field of that order, which would split it.", "The remaining notes are on the crystal's structure and ground state.", "r²SCAN+U can choose the wrong magnetic order, or give one to a crystal that really has none."], "caution": "Some of these results are doubtful; see the notes after them.", "structure": {"cell": {"a": 4.717, "c": 9.171}, "sites": [["Cr", "2a", 0, 0, 0], ["Ta", "4e", 0, 0, 0.3348], ["O", "4f", 0.3053, 0.3053, 0], ["O", "8j", 0.3007, 0.3007, 0.3293]], "relaxed_in": "r²SCAN+U (U = 1 eV on Cr)", "starting_structure": "a calculated one from the Materials Project"}, "values": {"sites": {"Cr": {"Vzz_1e21_V_per_m2": -5.41, "asymmetry": 0.35, "isotope": "53Cr", "quadrupole_coupling_size_MHz": 19.6, "highest_NQR_line_MHz": 10.0}, "Ta": {"Vzz_1e21_V_per_m2": -11.1, "asymmetry": 0.59, "isotope": "181Ta", "quadrupole_coupling_size_MHz": 854, "highest_NQR_line_MHz": 176}, "O1": {"Vzz_1e21_V_per_m2": 2.98, "asymmetry": 0.71, "Vzz_axis": "at right angles to c (towards a neighbouring Cr)", "isotope": "17O", "quadrupole_coupling_size_MHz": 1.84, "highest_NQR_line_MHz": 0.512}, "O2": {"Vzz_1e21_V_per_m2": -3.37, "asymmetry": 0.77, "Vzz_axis": "at right angles to c", "isotope": "17O", "quadrupole_coupling_size_MHz": 2.08, "highest_NQR_line_MHz": 0.573}}}, "ground_state": {"method": "r²SCAN+U", "program": "dft", "energy_above_hull_meV_per_atom": 27, "magnetic_order": "ferromagnetic", "kind_of_order_is_decided_in_this_method": false}, "notes_on_the_results": {"notes": ["By Löwdin's projections, O1's p orbital along the axis of Vzz holds 1.62 electrons, and the two across it 1.68 each on average; O2's p orbital along the axis of Vzz holds 1.72 electrons, and the two across it 1.64 each on average. These counts move charge from anions to cations, so they compare only between sites with like neighbours, and to about 0.03 electron. So small an imbalance says little about the gradient.", "At Cr and Ta, a coarser mesh of k-points may change the gradient by up to a quarter, or by 0.04 × 10²¹ V/m² where it is small.", "The remaining notes are on the crystal's structure and ground state.", "The lowest calculated mixture of competing phases rests on the fitted energy of Cr, with which that metal's compounds are usually off by 0.1 eV for each of its atoms, and seldom by over 0.3. Alloys and other metal-rich compounds of Cr are left out in r²SCAN+U, and one of them might lower the mixture.", "The magnetic order is undecided, since the lowest states are too close to rank with confidence.", "The electrons with a U may settle in several states, and this is the lowest that a search found in this cell.", "The crystal comes out as a metal with its U, which suits insulators: a U favours moments, and an order of charges or orbitals that would open a gap can be missed."]}, "run_times": {"this_property": ["r²SCAN+U single point with electric field gradients, 2 runs (18 atoms, spin-polarised): 25 s (432 k-points) and 27 s (968 k-points) on 16 vCPUs.", "r²SCAN+U single point (18 atoms, 432 k-points, spin-polarised): 20 s on 16 vCPUs (AMD EPYC).", "Together these used 19 vCPU-minutes."]}}